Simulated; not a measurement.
{"formula": "YVO4", "space_group": "I4_1/amd", "property": "self-trapping of a carrier as a small polaron", "of": {"carrier": "hole"}, "method": {"name": "r²SCAN supercell at one k-point, searched from several distortions in PBEsol, with the carrier's self-interaction avoided by taking its energy from an orbital of the distorted, neutral cell and its forces from a run with a twentieth of it, and corrected for the cell's size", "program": "VASP 6.6.1, with our DFT code for the permittivities, and pydefect 0.10.1 for the correction", "known_error": "In 34 cases in oxides and halides, of which only three were free holes, it agreed with measurement on whether a carrier traps itself."}, "notes": ["The remaining notes are on the crystal's structure and ground state.", "In our tests on thirteen oxides of pentavalent V, the gap in r²SCAN was from 13% narrower than the measured one to 30% wider, and more often wider."], "caution": "Some of these results are doubtful; see the notes after them.", "values": {"trapping_energy_eV": null}, "structure": {"origin_choice": 2, "cell": {"a": 7.129, "c": 6.284}, "sites": [["Y", "4a", 0, 0.75, 0.125], ["V", "4b", 0, 0.25, 0.375], ["O", "16h", 0, 0.066, 0.2014]], "relaxed_in": "r²SCAN", "starting_structure": "a measured one from the Crystallography Open Database"}, "ground_state": {"method": "r²SCAN", "program": "our DFT code", "energy_above_hull_meV_per_atom": 0, "magnetic_order": "none"}, "notes_on_the_results": {"notes": ["The supercell has 48 atoms, and its images lie 9.5 Å apart. In that cell, at one mean-value k-point, away from Γ, VASP relaxed three starting distortions with PBEsol, and then with r²SCAN the two lowest that stayed localised. In r²SCAN, at that k-point, the undistorted cell's highest filled orbital is 98% on O, counting only what lies within spheres about the atoms. The hole's level is the energy of the highest filled orbital of the distorted, neutral cell.", "The numbers below aren't settled, and the hole may not be trapped at all, since it is spread over many atoms, and bound only by the correction for the cell's size.", "The hole traps itself, and gains 0.34 eV over a free one at the valence-band top. Its level lies 0.81 eV above that edge, and the distortion costs 0.47 eV of that. In this small cell the hole is on the verge of spreading out, so these numbers are for the lowest-energy structure in which it stayed localised. The true polaron may be a little wider, with a slightly different energy, and its level's depth is less certain than usual.", "19% of its orbital is on one O, with 46% in all on three more O nearby. The first O's bond to V, of 1.71 Å, hardly changes, and its 2 bonds to Y, of 2.30 to 2.43 Å, lengthen by 0.04 Å.", "These energies already include pydefect's correction for the cell's small size, mostly for the ions' polarisation beyond it. It lowers the hole's energy by 0.40 eV and deepens its level by 0.75 eV, but those parts depend on the supercell, and only the totals belong to the crystal. The correction uses a high-frequency permittivity of 3.7 to 4.5 by axis, and a static permittivity of 9.3 to 14.9 by axis.", "Hopping barrier: not settled, since at a hop's midpoint the carrier spreads too far for this cell to show whether it is still bound.", "The remaining notes are on the crystal's structure and ground state.", "Only estimates put some other structures of this formula higher, so one may still be lower. They rest on stored DFT results in our DFT code's r²SCAN and our DFT code's r²SCAN+rVV10, shifted by a fit to the scale of our DFT code's r²SCAN. Only the shift depends on structures that a learned potential relaxed."]}, "run_times": {"this_property": ["Our DFT code, r²SCAN single point (12 atoms, 4×4×4 k-mesh): 3 s on 4 vCPUs (Intel Xeon 6975P-C).", "Our DFT code, r²SCAN DFPT Γ-point phonons, permittivity and Born charges with their ground state (12 atoms, 4×4×4 k-mesh, further k-points of its own for the field's response): 44 s on 4 vCPUs (Intel Xeon).", "pydefect, finite-size charge corrections, 9 runs: 2 to 4 s each on 4 vCPUs, summing to 27 s."]}}